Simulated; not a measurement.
{"material": "amorphous SiO₂/largely crystalline HfO₂ with an oxide layer of Tc", "family": "dipole layers between amorphous silica and largely crystalline hafnia", "design": {"dopant": "Tc", "codopant": null, "share": 50}, "added_cations_1e14_per_cm2": {"Tc": 7.26}, "method": "Learned potentials made this structure. NEP89 quenched the two films, and PET-MAD relaxed them, and then, with every mass set to 25 u, melted the middle of the stack at 5000 K, held it at 3200 K for 4.5 ps, cooled it to 1400 K in 9 ps and then to 100 K, and relaxed it. r²SCAN at 500 eV (PAW, Γ point, dipole correction) then relaxed it for up to 12 steps, towards 0.12 eV/Å. Atoms tagged 0 stayed where the potentials put them, and those tagged 2 moved as one body. The undoped stacks' and crystalline oxides' values were calculated beforehand in the DFT code, with the same PAW files. A threshold shift is the vacuum step of a blank, which is the same stack with a layer of HfO₂, less this stack's. In trials with Tc alone, no chain of bonds joined the silica to the hafnia in 8 of 11 cells. The shift of such a cell is that of two separate faces with the oxide between them, and not of a bonded gate stack.", "check_against_measurements": "This method missed its check: for six elements, differences between mean shifts were 0.32 V off, where 0.25 was allowed and predicting no change gives 0.44. That supports a large change's direction, and not its size. The other quantities are unchecked. No measured shift was compared for Tc.", "limits": "There is no silicon channel, gate metal or fixed charge, and the layer was put at the interface by hand. The potentials have no explicit long-range electrostatics. PET-MAD's energies favour large dipoles more than r²SCAN's do, so it probably exaggerates differences between layers. The slab's free faces can set its gap. The melt's height is fixed by an assumed volume for each oxide, which the added thickness mostly repeats.", "note": "This is one small glass. Its step scatters from glass to glass by 0.6 to 1.2 V, depending on the layer, so only the mean of many is a prediction. A state's shares are as the DFT code divides it among the atoms, and another division would give other shares.", "zero_of_the_shifts": "The blank only adds HfO₂ to HfO₂, which should shift nothing, yet its vacuum step lies 0.26 ± 0.05 V from that of the stack with no layer, for an unknown cause. So the zero of these shifts is unsure by about that much, and those from the blank were mostly more negative than the measured ones.", "r2SCAN": {"vacuum_step_hafnia_less_silica_eV": -2.242, "slab_gap_eV": 0.42, "highest_filled_state_shares": {"O": 0.94, "Si": 0.0, "Hf": 0.06, "Tc": 0.0}, "lowest_empty_state_shares": {"O": 0.47, "Si": 0.0, "Hf": 0.03, "Tc": 0.5}, "threshold_shift_V": 0.582, "largest_force_left_eV_per_angstrom": 0.103, "dopants": {"Tc": {"effective_coordination_number": 4.15, "oxygen_bond_angstrom": 1.735, "share_of_its_oxygens_on_Si": 0.0, "share_of_its_oxygens_on_Hf": 0.38}}, "Si_O_Si_bridges": 48, "oxygens_on_one_Si": 0, "O_O_bonds": 0}, "structure_from_the_learned_potentials": {"cell_angstrom": [10.5, 10.5, 32.0], "elements": "O O O O O O Si O O O O Si O Si O O O O O O Si Si O O O Si O O Si Si O O Si O O O Si Si O O O Si O Si O Si O O O O O Si Si Si O O Si Si O Si O Si O Si O O O Si O O O Si O Hf Hf O O Hf O Hf Hf O O Hf O O Hf O O O O O Hf Hf Hf O O O O O O Hf O Hf O O O Hf O Hf O Hf Hf Hf O O Hf O O O O O O Hf O O O O O O O O Hf O O O Hf Hf O O Hf Hf O O O O O O O O O Tc O O O O Tc O O Tc O Tc O Tc Tc O O O O O O O Tc O O O Tc O O O", "tags": "011100101001001010101011100101000010110010110100011001110010010011011101122211221122222221111111222122221222111221111121211112221121122121222111111111111111111111111111111111111111", "positions_angstrom": [[5.513, 0.102, 5.346], [9.747, 0.658, 9.69], [0.061, 6.388, 11.952], [6.262, 7.047, 10.067], [1.048, 9.253, 6.109], [4.401, 6.578, 8.234], [4.319, 3.544, 9.448], [0.268, 1.223, 5.304], [5.731, 1.0, 12.314], [9.171, 1.807, 7.29], [7.974, 6.078, 5.176], [4.498, 2.023, 12.019], [6.774, 4.021, 6.155], [9.333, 6.546, 7.918], [8.198, 0.231, 11.799], [2.059, 8.61, 8.423], [9.718, 8.783, 10.97], [5.366, 3.629, 8.236], [9.376, 6.628, 9.54], [2.837, 3.448, 8.796], [5.13, 7.685, 9.136], [8.251, 4.642, 5.955], [4.426, 4.842, 10.422], [8.033, 6.882, 11.885], [4.57, 3.548, 12.67], [6.03, 10.327, 8.36], [4.247, 4.987, 6.192], [6.402, 0.077, 9.905], [10.263, 1.562, 8.443], [2.538, 8.779, 9.945], [8.074, 7.434, 7.363], [4.642, 2.486, 5.937], [9.298, 1.867, 5.67], [9.106, 3.44, 5.233], [0.384, 0.45, 12.069], [2.879, 0.58, 5.844], [6.632, 10.399, 11.519], [1.569, 6.127, 11.384], [4.71, 0.629, 7.819], [7.489, 8.835, 5.249], [3.131, 1.224, 12.467], [4.408, 0.924, 6.229], [1.909, 7.598, 10.824], [1.838, 0.948, 11.507], [7.22, 0.104, 7.306], [4.32, 5.055, 12.033], [5.75, 8.758, 8.122], [9.016, 5.047, 7.344], [2.831, 7.26, 6.288], [1.612, 2.425, 10.888], [2.234, 10.274, 10.453], [1.318, 0.357, 6.225], [1.547, 7.996, 7.015], [1.489, 3.506, 9.698], [2.798, 5.612, 12.34], [1.366, 5.014, 10.227], [7.268, 7.373, 5.93], [4.265, 6.544, 6.612], [6.285, 8.861, 11.997], [5.257, 3.793, 6.624], [1.049, 0.831, 7.762], [6.473, 7.264, 11.659], [5.643, 7.14, 5.97], [7.098, 10.354, 5.694], [4.546, 2.256, 10.403], [4.126, 8.529, 10.075], [0.276, 7.023, 7.298], [9.642, 10.4, 11.142], [5.43, 6.222, 12.41], [0.184, 3.065, 8.881], [8.124, 0.929, 5.032], [9.421, 7.182, 11.083], [3.91, 2.265, 17.734], [0.522, 1.713, 26.537], [0.523, 6.968, 26.535], [5.775, 2.866, 26.959], [9.264, 4.436, 23.199], [5.906, 8.761, 21.499], [9.276, 8.118, 26.96], [9.273, 9.553, 25.431], [0.61, 0.602, 22.878], [9.36, 1.81, 23.064], [2.267, 8.116, 26.961], [7.522, 6.969, 26.54], [7.522, 0.464, 24.951], [4.022, 0.464, 24.948], [2.272, 4.302, 25.438], [5.773, 8.117, 26.968], [9.273, 5.675, 26.909], [5.748, 7.228, 23.0], [6.248, 5.386, 20.993], [9.26, 6.991, 23.086], [2.303, 8.523, 21.451], [9.378, 8.606, 21.585], [7.448, 0.903, 22.913], [3.975, 7.133, 21.038], [7.526, 3.19, 25.144], [4.022, 5.715, 24.953], [0.526, 5.706, 24.956], [2.581, 7.228, 16.724], [0.524, 3.181, 25.146], [4.022, 6.966, 26.54], [5.77, 0.426, 26.905], [2.271, 9.551, 25.43], [9.366, 6.452, 15.851], [0.522, 8.43, 25.137], [2.275, 5.673, 26.91], [5.774, 4.306, 25.434], [6.0, 2.974, 19.553], [4.02, 0.662, 22.822], [2.27, 1.805, 23.138], [5.772, 9.554, 25.436], [9.276, 4.304, 25.437], [7.384, 6.056, 22.704], [0.493, 2.113, 21.406], [7.627, 2.859, 21.808], [5.556, 3.383, 21.519], [5.775, 9.927, 23.35], [2.27, 2.863, 26.966], [0.485, 4.46, 21.434], [4.023, 3.189, 25.149], [2.264, 4.562, 23.313], [2.312, 7.091, 22.972], [4.04, 5.979, 22.792], [5.835, 8.181, 19.598], [9.271, 0.423, 26.904], [4.023, 8.437, 25.151], [0.522, 0.457, 24.952], [9.217, 9.598, 19.622], [0.758, 0.784, 18.689], [7.521, 5.716, 24.956], [0.483, 7.371, 21.278], [5.242, 6.378, 19.522], [9.273, 2.865, 26.964], [5.771, 5.675, 26.908], [5.702, 1.91, 22.997], [7.523, 1.72, 26.533], [0.515, 5.995, 22.816], [7.522, 8.438, 25.149], [2.271, 0.421, 26.902], [4.021, 1.716, 26.534], [2.279, 3.246, 21.686], [2.296, 9.764, 23.29], [7.402, 10.173, 21.396], [9.369, 6.867, 18.789], [1.281, 5.712, 18.799], [4.041, 9.747, 21.378], [8.842, 0.806, 17.452], [8.696, 8.628, 14.278], [2.282, 8.508, 19.31], [2.879, 9.938, 16.955], [2.016, 8.634, 17.558], [0.682, 9.865, 21.335], [5.752, 4.604, 23.302], [5.856, 0.4, 18.34], [6.602, 6.753, 15.054], [8.641, 5.362, 18.88], [9.059, 2.028, 19.949], [3.946, 5.118, 18.435], [9.602, 0.664, 18.935], [3.94, 2.07, 21.281], [8.194, 7.613, 15.523], [8.74, 4.781, 20.553], [2.303, 4.464, 18.328], [5.555, 2.038, 18.084], [7.662, 7.571, 21.343], [6.973, 5.581, 18.404], [7.884, 8.506, 16.903], [4.236, 8.209, 14.802], [4.113, 5.452, 15.232], [0.379, 8.85, 17.192], [9.406, 4.271, 17.865], [9.467, 3.196, 21.686], [1.865, 3.98, 16.79], [5.09, 7.168, 17.328], [3.84, 4.566, 21.329], [4.853, 6.898, 15.646], [2.051, 3.22, 19.518], [6.478, 2.588, 16.783], [9.34, 9.782, 23.264]]}, "structure_after_r2SCAN": {"cell_angstrom": [10.5, 10.5, 32.0], "elements": "O O O O O O Si O O O O Si O Si O O O O O O Si Si O O O Si O O Si Si O O Si O O O Si Si O O O Si O Si O Si O O O O O Si Si Si O O Si Si O Si O Si O Si O O O Si O O O Si O Hf Hf O O Hf O Hf Hf O O Hf O O Hf O O O O O Hf Hf Hf O O O O O O Hf O Hf O O O Hf O Hf O Hf Hf Hf O O Hf O O O O O O Hf O O O O O O O O Hf O O O Hf Hf O O Hf Hf O O O O O O O O O Tc O O O O Tc O O Tc O Tc O Tc Tc O O O O O O O Tc O O O Tc O O O", "tags": "011100101001001010101011100101000010110010110100011001110010010011011101122211221122222221111111222122221222111221111121211112221121122121222111111111111111111111111111111111111111", "positions_angstrom": [[5.513, 0.102, 5.346], [9.749, 0.659, 9.689], [0.07, 6.398, 11.959], [6.28, 7.055, 10.056], [1.048, 9.253, 6.109], [4.401, 6.578, 8.234], [4.319, 3.545, 9.444], [0.268, 1.223, 5.304], [5.748, 1.012, 12.315], [9.171, 1.807, 7.29], [7.974, 6.078, 5.176], [4.508, 2.031, 12.017], [6.774, 4.021, 6.155], [9.333, 6.546, 7.918], [8.209, 0.228, 11.797], [2.059, 8.61, 8.423], [9.733, 8.789, 10.953], [5.366, 3.629, 8.236], [9.38, 6.622, 9.54], [2.837, 3.448, 8.796], [5.135, 7.684, 9.131], [8.251, 4.642, 5.955], [4.433, 4.846, 10.415], [8.053, 6.911, 11.89], [4.583, 3.559, 12.665], [6.03, 10.327, 8.36], [4.247, 4.987, 6.192], [6.403, 0.08, 9.904], [10.263, 1.562, 8.443], [2.546, 8.773, 9.941], [8.074, 7.434, 7.363], [4.642, 2.486, 5.937], [9.298, 1.867, 5.67], [9.106, 3.44, 5.233], [0.397, 0.445, 12.067], [2.879, 0.58, 5.844], [6.642, 10.408, 11.512], [1.576, 6.127, 11.383], [4.71, 0.629, 7.819], [7.489, 8.835, 5.249], [3.144, 1.227, 12.467], [4.408, 0.924, 6.229], [1.903, 7.59, 10.805], [1.853, 0.943, 11.504], [7.22, 0.104, 7.306], [4.333, 5.065, 12.022], [5.75, 8.758, 8.122], [9.016, 5.047, 7.344], [2.831, 7.26, 6.288], [1.624, 2.416, 10.884], [2.249, 10.266, 10.455], [1.318, 0.357, 6.225], [1.547, 7.996, 7.015], [1.49, 3.499, 9.698], [2.816, 5.629, 12.337], [1.365, 5.001, 10.245], [7.268, 7.373, 5.93], [4.265, 6.544, 6.612], [6.295, 8.871, 11.999], [5.257, 3.793, 6.624], [1.049, 0.831, 7.762], [6.492, 7.278, 11.643], [5.643, 7.14, 5.97], [7.098, 10.354, 5.694], [4.548, 2.261, 10.405], [4.132, 8.512, 10.084], [0.276, 7.023, 7.298], [9.655, 10.402, 11.139], [5.451, 6.234, 12.398], [0.184, 3.064, 8.885], [8.124, 0.929, 5.032], [9.439, 7.19, 11.073], [4.367, 2.41, 17.564], [0.925, 1.744, 26.405], [0.926, 6.999, 26.403], [6.178, 2.897, 26.827], [9.693, 4.417, 23.05], [6.319, 8.856, 21.335], [9.679, 8.148, 26.828], [9.676, 9.584, 25.299], [1.042, 0.591, 22.756], [9.784, 1.872, 22.957], [2.67, 8.146, 26.829], [7.925, 7.0, 26.408], [7.925, 0.495, 24.819], [4.425, 0.494, 24.817], [2.676, 4.333, 25.306], [6.176, 8.148, 26.836], [9.676, 5.706, 26.777], [6.122, 7.318, 22.883], [6.605, 5.5, 20.868], [9.684, 6.984, 22.931], [2.746, 8.55, 21.294], [9.835, 8.612, 21.42], [7.815, 0.929, 22.79], [4.358, 7.175, 20.894], [7.929, 3.221, 25.012], [4.425, 5.746, 24.821], [0.928, 5.737, 24.824], [2.95, 7.342, 16.603], [0.927, 3.212, 25.014], [4.425, 6.997, 26.408], [6.172, 0.457, 26.773], [2.674, 9.582, 25.298], [9.648, 6.541, 15.718], [0.925, 8.461, 25.005], [2.678, 5.704, 26.778], [6.177, 4.337, 25.302], [6.439, 3.058, 19.422], [4.434, 0.725, 22.693], [2.66, 1.846, 22.964], [6.175, 9.585, 25.304], [9.679, 4.335, 25.306], [7.738, 6.16, 22.587], [0.859, 2.126, 21.261], [8.076, 2.886, 21.682], [5.965, 3.455, 21.357], [6.201, 10.0, 23.215], [2.673, 2.894, 26.835], [0.822, 4.468, 21.267], [4.426, 3.22, 25.017], [2.616, 4.594, 23.145], [2.728, 7.139, 22.862], [4.46, 6.041, 22.66], [6.246, 8.253, 19.459], [9.674, 0.454, 26.772], [4.426, 8.468, 25.019], [0.925, 0.487, 24.82], [9.609, 9.737, 19.522], [1.197, 0.878, 18.621], [7.924, 5.747, 24.824], [0.927, 7.378, 21.141], [5.631, 6.468, 19.342], [9.676, 2.896, 26.832], [6.174, 5.706, 26.776], [6.118, 1.989, 22.857], [7.926, 1.751, 26.401], [0.96, 6.037, 22.69], [7.925, 8.468, 25.017], [2.674, 0.452, 26.77], [4.424, 1.747, 26.402], [2.713, 3.283, 21.51], [2.696, 9.813, 23.164], [7.725, 10.33, 21.201], [9.722, 6.964, 18.828], [1.656, 5.792, 18.601], [4.439, 9.808, 21.266], [9.323, 0.932, 17.303], [9.256, 8.788, 14.168], [2.692, 8.577, 19.189], [3.275, 10.046, 16.844], [2.404, 8.746, 17.437], [1.101, 9.889, 21.2], [6.182, 4.67, 23.158], [6.338, 0.538, 18.071], [6.944, 7.097, 14.818], [9.014, 5.445, 18.815], [9.478, 2.181, 19.796], [4.318, 5.194, 18.292], [10.033, 0.777, 18.802], [4.361, 2.124, 21.145], [8.601, 7.805, 15.361], [9.061, 4.809, 20.488], [2.679, 4.539, 18.161], [6.013, 2.18, 17.894], [8.062, 7.686, 21.258], [7.362, 5.644, 18.287], [8.321, 8.7, 16.746], [4.514, 8.448, 14.742], [4.501, 5.677, 15.067], [0.763, 8.971, 17.103], [9.823, 4.407, 17.789], [9.897, 3.207, 21.606], [2.249, 4.013, 16.641], [5.489, 7.305, 17.185], [4.244, 4.603, 21.222], [5.21, 7.128, 15.494], [2.436, 3.307, 19.39], [6.936, 2.817, 16.638], [9.727, 9.828, 23.09]]}, "run_times": ["melt and quench of 2 cells with the learned potential PET-MAD, 64 runs (180 atoms): 2,883 to 8,793 s each on 4 vCPUs (AMD EPYC, Intel Xeon).", "r²SCAN relaxation, 114 runs (180 atoms): 167 to 1,161 s each on 16 vCPUs (AMD EPYC, Intel Xeon).", "HSE06 single point, 4 runs (180 atoms): 916 to 1,909 s each on 16 vCPUs (AMD EPYC, Intel Xeon).", "r²SCAN relaxation (180 atoms): 895 s on 16 vCPUs (AMD EPYC)."]}